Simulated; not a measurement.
{"formula": "AgGaTeSe", "space_group": "Cc", "property": "spin–orbit splittings at the band edges", "method": {"name": "r²SCAN with spin–orbit coupling", "program": "dft", "known_error": "In our tests on 11 semiconductors with no atom heavier than tellurium, r²SCAN's split-off energies were typically 5% under the measured ones (in Carrier and Wei, arXiv:cond-mat/0403409), while its gaps are usually too narrow, and its spin splittings have had only one test against measurement (Sakano et al., arXiv:1205.3005)."}, "notes": ["The bands, and so the gap, were made self-consistent with spin–orbit coupling, with no atom moved.", "Coordinates of k are in the reciprocal axes of the conventional cell.", "The remaining notes are on the crystal's structure and ground state.", "r²SCAN+rVV10 puts Cu's and Ag's filled d levels too high, so such a compound's gap is typically 0.6 to 1.1 eV too narrow, and can close."], "values": {"r²SCAN_gap_without_the_coupling_eV": 0.81, "r²SCAN_gap_with_the_coupling_eV": 0.71, "valence_top_at": "near k = (0.02, 0.02, −0.01)", "conduction_bottom_at": "Γ", "valence_split_off_energy_eV": 0.46, "valence_spin_splitting_meV": 19, "valence_spin_splitting_coefficient_α_eV_Å": 0.63, "conduction_spin_splitting_meV": 6, "conduction_spin_splitting_coefficient_α_eV_Å": 0.55}, "structure": {"cell": {"a": 8.705, "b": 8.712, "c": 7.11, "beta": 126.14}, "sites": [["Ag", "4a", 0, 0.1362, 0], ["Ga", "4a", 0.0219, 0.3845, 0.4986], ["Te", "4a", 0.1508, 0.1346, 0.7493], ["Se", "4a", 0.1265, 0.3905, 0.2487]], "relaxed_in": "r²SCAN+rVV10", "starting_structure": "a calculated one from the Open Quantum Materials Database"}, "ground_state": {"method": "r²SCAN+rVV10", "program": "dft", "energy_above_hull_meV_per_atom": 12, "magnetic_order": "none"}, "notes_on_the_results": {"notes": ["Without the coupling, the valence edge at Γ has three levels within 284 meV. With it, the second pair of levels there lies 209 meV lower than the first, and the third 607 meV lower. That fits one threefold level which the crystal field has split, with a split-off energy of 458 meV, though the levels' orbitals weren't examined.", "Without the coupling, the conduction edge isn't a threefold level that lies clear of the other bands, so it gets no split-off energy.", "Spins at the valence edge: the band's two branches lie 19 meV apart. The edge lies 0.019 Å⁻¹ from Γ, where time reversal makes them meet, and 4.5 meV higher than the band there. Near Γ they part by 2αk, with a linear coefficient α of 0.63 eV Å roughly along [3 0 2], 0.43 along [0 1 0], and next to nothing at right angles to both. The spins mix Rashba's pattern with Dresselhaus's. Their component along any one axis makes up at most 68% of their squared length, with each direction of k weighted by its splitting squared.", "Spins at the conduction edge: the band's two branches lie 6.5 meV apart. The edge lies 0.006 Å⁻¹ from Γ, where time reversal makes them meet, and 1.5 meV lower than the band there. Near Γ they part by 2αk, with a linear coefficient α of 0.55 eV Å along [2 0 3], 0.30 along [0 1 0], and next to nothing at right angles to both. The spins circle round the point at right angles to k, in Rashba's pattern. Their component along any one axis makes up at most 77% of their squared length, with each direction of k weighted by its splitting squared."]}, "run_times": {"this_property": ["r²SCAN single point, 2 runs (8 atoms): 9 s (48 k-points) and 21 s (180 k-points) on 4 vCPUs (AMD EPYC).", "r²SCAN single point with band energies (8 atoms, 5×5×5 k-mesh, bands at 171 k-points): 15 s on 16 vCPUs (AMD EPYC).", "r²SCAN single point with band energies (8 atoms, 5×5×5 k-mesh, bands at 5 k-points): 24 s on 4 vCPUs (AMD EPYC).", "r²SCAN+SOC single point with band energies (8 atoms, 75 k-points, with a search for the band edges): 1.8 min on 16 vCPUs (AMD EPYC).", "Together these used 37 vCPU-minutes."]}}